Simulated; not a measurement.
{"formula": "BaRu3Ge6", "space_group": "Cmcm", "property": "Mössbauer parameters", "of": {"nucleus": "99Ru"}, "method": {"name": "r²SCAN", "program": "dft", "known_error": "In our tests its isomer shifts missed 11 measured ones by 0.06 mm/s on average, of a range of 1.9."}, "notes": ["The parameters are for atoms at rest. Velocities are for the γ ray of 89.4 keV. The coupling is eQVzz, for the excited level's tabulated quadrupole moment Q of +231 mb (Stone, IAEA, INDC(NDS)-0833, 2021). A site's number counts its element's sites in the structure's order.", "The isomer shift is against Ru metal, from the density at the nucleus by a straight line that is fitted to the measured shifts of 11 sites. Four of those are complex ions, which we calculated in salts of our own choice. We haven't compared this nucleus's calculated couplings with measured ones."], "structure": {"cell": {"a": 7.54, "b": 24.705, "c": 4.25}, "sites": [["Ba", "4c", 0, 0.0906, 0.25], ["Ru", "4c", 0, 0.5388, 0.25], ["Ru", "8g", 0.1948, 0.7136, 0.25], ["Ge", "4c", 0, 0.2526, 0.25], ["Ge", "4c", 0, 0.6353, 0.25], ["Ge", "8g", 0.1796, 0.8184, 0.25], ["Ge", "8g", 0.1831, 0.4526, 0.25]], "relaxed_in": "r²SCAN", "starting_structure": "a guess, made by putting other elements into another crystal's structure, and relaxing or resizing it with learned potentials"}, "values": {"sites": {"Ru1": {"isomer_shift_mm_per_s": -0.34, "quadrupole_coupling_mm_per_s": 0.13, "Vzz_1e21_V_per_m2": 1.7, "asymmetry": 0.32, "Vzz_axis": "along a"}, "Ru2": {"isomer_shift_mm_per_s": -0.47, "quadrupole_coupling_mm_per_s": -0.35, "Vzz_1e21_V_per_m2": -4.54, "asymmetry": 0.7, "Vzz_axis": "towards a neighbouring Ge"}}, "mean_isomer_shift_mm_per_s": -0.42}, "ground_state": {"method": "r²SCAN", "program": "dft", "energy_above_hull_meV_per_atom": 84, "magnetic_order": "none"}, "notes_on_the_results": {"notes": ["At Ru1, a coarser mesh of k-points changes the quadrupole coupling by 0.01 mm/s.", "By Löwdin's projections, Ru1's d orbitals hold 7.47 electrons, and dxy + dx²−y² − (dxz + dyz)/2 − dz² is −0.31, with z along the axis of Vzz; Ru2's d orbitals hold 7.49 electrons, and dxy + dx²−y² − (dxz + dyz)/2 − dz² is −0.05, with z along the axis of Vzz. These counts move charge from anions to cations, so they compare only between sites with like neighbours, and to about 0.03 electron. A positive imbalance makes Vzz more positive, but uneven p orbitals, which aren't counted, often outweigh it."]}, "run_times": {"this_property": ["r²SCAN single point with electric field gradients, 2 runs (20 atoms): 27 s (280 k-points) and 63 s (480 k-points) on 16 vCPUs (Intel Xeon).", "r²SCAN single point (20 atoms, 280 k-points): 17 s on 16 vCPUs (AMD EPYC).", "Together these used 29 vCPU-minutes."]}}